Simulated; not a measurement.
{"formula": "TaNb12Au3", "space_group": "Pmmm", "property": "electric field gradients and quadrupole couplings", "method": {"name": "r²SCAN", "program": "dft", "known_error": "These runs use's own PAW data, which differ from the ground state's."}, "notes": ["The gradients are for atoms at rest. Vzz is the tensor's principal value of largest size. A coupling is the size of eQVzz/h, for the isotope's tabulated quadrupole moment Q (Stone, IAEA, INDC(NDS)-0833, 2021). A site's number counts its element's sites in the structure's order.", "Spin–orbit coupling is left out, which can move the gradients at and beside Ta and Au. In our tests it moved some heavy elements' by next to nothing, and Bi's in Bi₂Se₃ by over half."], "caution": "Some of these results are doubtful; see the notes after them.", "structure": {"cell": {"a": 5.235, "b": 5.236, "c": 10.454}, "sites": [["Ta", "1a", 0, 0, 0], ["Nb", "2k", 0.2454, 0.5, 0], ["Nb", "2l", 0.2504, 0.5, 0.5], ["Nb", "2s", 0.5, 0, 0.1271], ["Nb", "2s", 0.5, 0, 0.3783], ["Nb", "4u", 0, 0.2471, 0.2489], ["Au", "1c", 0, 0, 0.5], ["Au", "2t", 0.5, 0.5, 0.2504]], "relaxed_in": "r²SCAN", "starting_structure": "a guess, made by putting other elements into another crystal's structure, and relaxing or resizing it with learned potentials"}, "values": {"sites": {"Ta": {"Vzz_1e21_V_per_m2": 2.46, "asymmetry": 0.59, "isotope": "181Ta", "quadrupole_coupling_size_MHz": 188, "highest_NQR_line_MHz": 38.9}, "Nb1": {"Vzz_1e21_V_per_m2": 11.2, "asymmetry": 0.43, "isotope": "93Nb", "quadrupole_coupling_size_MHz": 86.8, "highest_NQR_line_MHz": 14.2}, "Nb2": {"Vzz_1e21_V_per_m2": 5.42, "asymmetry": 0.13, "isotope": "93Nb", "quadrupole_coupling_size_MHz": 41.9, "highest_NQR_line_MHz": 6.98}, "Nb3": {"Vzz_1e21_V_per_m2": 9.2, "asymmetry": 0.79, "isotope": "93Nb", "quadrupole_coupling_size_MHz": 71.2, "highest_NQR_line_MHz": 11.2}, "Nb4": {"Vzz_1e21_V_per_m2": 9.64, "asymmetry": 0.07, "isotope": "93Nb", "quadrupole_coupling_size_MHz": 74.6, "highest_NQR_line_MHz": 12.4}, "Nb5": {"Vzz_1e21_V_per_m2": 8.6, "asymmetry": 0.43, "isotope": "93Nb", "quadrupole_coupling_size_MHz": 66.6, "highest_NQR_line_MHz": 10.9}, "Au1": {"Vzz_1e21_V_per_m2": -2.05, "asymmetry": 0.45, "Vzz_axis": "along c", "isotope": "197Au", "quadrupole_coupling_size_MHz": 27.0, "highest_NQR_line_MHz": 14.0}, "Au2": {"Vzz_1e21_V_per_m2": -1.0, "asymmetry": 0.58, "Vzz_axis": "along c", "isotope": "197Au", "quadrupole_coupling_size_MHz": 13.2, "highest_NQR_line_MHz": 6.97}}}, "ground_state": {"method": "r²SCAN", "program": "dft", "energy_above_hull_meV_per_atom": 0, "magnetic_order": "none"}, "notes_on_the_results": {"notes": ["At Au2, a coarser mesh of k-points changes the gradient by 9%.", "By Löwdin's projections in the DFT code, Au1's d orbitals hold 9.40 electrons, and dxy + dx²−y² − (dxz + dyz)/2 − dz² is −0.01, with z along the axis of Vzz; Au2's d orbitals hold 9.40 electrons, and dxy + dx²−y² − (dxz + dyz)/2 − dz² is 0.00, with z along the axis of Vzz. These counts move charge from anions to cations, so they compare only between sites with like neighbours, and to about 0.03 electron. A positive imbalance makes Vzz more positive, but uneven p orbitals, which aren't counted, often outweigh it.", "The gradient at Au1 and Au2 is less sure than the known error says. Those of linear gold(I) were 11 to 38% too small, and those of square-planar gold(III) up to 1.9 mm/s off, most of all where the measured one is near zero.", "At Ta, Nb1, Nb2, Nb3, Nb4 and Nb5, a coarser mesh of k-points may change the gradient by up to a quarter, or by 0.04 × 10²¹ V/m² where it is small."]}, "run_times": {"this_property": ["r²SCAN single point with electric field gradients (16 atoms, 648 k-points): 5.1 min on 4 vCPUs (Intel Xeon).", "r²SCAN single point with electric field gradients on a coarser k-mesh as a check (16 atoms, 294 k-points): 46 s on 4 vCPUs (Intel Xeon).", "r²SCAN single point (16 atoms, 294 k-points): 18 s on 16 vCPUs (AMD EPYC).", "Together these used 28 vCPU-minutes."]}}